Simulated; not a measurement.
{"material": "Au(111) on Ti₂N(111) (anti-rutile structure)", "family": "metal films on ceramics with which they would react", "design": {"metal": "Au(111)", "substrate": "Ti2N(111)"}, "interface": "Au(111) on Ti₂N(111) (anti-rutile structure)", "metal_structure": "fcc", "model": "A clean film on a clean face, at 0 K. It is strained to a common cell with at least six of its atoms to a layer, and never to a smaller one or a multiple of that, even where the two lattices match, so it usually meets the face at many different sites. The work of adhesion is the work to part them, or twice the metal's surface energy if that is less. The contact angle follows from it by the Young–Dupré equation.", "method": "r²SCAN+rVV10 with PAW at 450 eV, in the DFT code. The learned potential PET-MAD searched for the face's reconstruction and the film's placing, and DFT relaxed the lowest that it found, with the ceramic's lower half held and the film's outer layers rigid. There is no dipole correction. Each material's crystal and surface energy, and an insulator's band edges, were calculated once beforehand, and aren't among this design's timed runs.", "check_against_measurements": {"summary": "This method failed its check. On 45 pairs that would react, changes in the work of adhesion were 1.3 J/m² from those of liquid drops, mostly read at second hand, where 0.45 was allowed and predicting none gives 0.94. Under half of the large changes had the right sign. The drops' works were divided by 0.78, for temperature. A real drop lies on the products of its reaction, while this film lies on the unreacted crystal. The angle was not scored, and the height and any barrier are unchecked.", "properties": {}}, "known_limit": "The work to part is the strained film's, while the metal's surface energy is the unstrained one. The contact angle, the cap on the work of adhesion and any interface energy therefore mix the two, and may be biased where the strain changes the film's area by over 5%, as it does in this cell. The size of that bias wasn't calculated.", "work_of_adhesion_J_per_m2": 2.45, "work_to_part_J_per_m2": 2.61, "work_to_part_before_sides_relax_J_per_m2": 3.14, "work_to_part_by_PET_MAD_J_per_m2": 1.98, "given_back_as_sides_relax_J_per_m2": {"film": 0.14, "ceramic": 0.38}, "contact_angle_degrees": 0, "metal_surface_energy_J_per_m2": 1.22, "ceramic_surface_energy_mean_of_both_faces_J_per_m2": 2.54, "first_layer_above_highest_ceramic_atom_angstrom": 2.31, "first_layer_to_nearest_ceramic_atom": {"Au–Ti": {"least_angstrom": 2.6, "mean_angstrom": 2.81, "film_atoms": 14, "film_atoms_near_the_least": 10, "near_means_within_angstrom": 0.35}, "Au–N": {"least_angstrom": 2.77, "mean_angstrom": 3.18, "film_atoms": 14, "film_atoms_near_the_least": 6, "near_means_within_angstrom": 0.35}}, "in_the_top_angstrom_of_a_cell_of_the_bare_face": "2 N and 4 Ti", "area_angstrom2": 96.3, "film_principal_strains": [-0.0012, -0.054], "angle_as_laid_between_film_shortest_in_plane_bond_and_face_shortest_repeat_degrees": 0.0, "k_mesh": [5, 2, 1], "crystals": ["Ti₂N is indexed in P42/mnm, with a = 4.925 Å, c = 3.019 Å, as DFT relaxed it. It started from the Crystallography Open Database's entry 1100031, which PET-MAD relaxed first."], "structure_relaxed_by_PET_MAD": {"cell_angstrom": [[5.776, 0.0, 0.0], [-1.044, 16.671, 0.0], [0.0, 0.0, 28.112]], "elements": ["Ti", "Ti", "Ti", "Ti", "Ti", "Ti", "Ti", "Ti", "Ti", "N", "N", "N", "Ti", "Ti", "Ti", "N", "N", "N", "Ti", "Ti", "Ti", "N", "N", "N", "Ti", "Ti", "Ti", "Ti", "Ti", "Ti", "Ti", "Ti", "Ti", "N", "N", "N", "Ti", "Ti", "Ti", "Ti", "Ti", "Ti", "Ti", "Ti", "Ti", "N", "N", "N", "Ti", "Ti", "Ti", "N", "N", "N", "Ti", "Ti", "Ti", "Ti", "Ti", "Ti", "Ti", "Ti", "Ti", "N", "N", "N", "Ti", "Ti", "Ti", "N", "N", "N", "Au", "Au", "Au", "Au", "Au", "Au", "Au", "Au", "Au", "Au", "Au", "Au", "Au", "Au", "Au", "Au", "Au", "Au", "Au", "Au", "Au", "Au", "Au", "Au", "Au", "Au", "Au", "Au", "Au", "Au", "Au", "Au", "Au", "Au", "Au", "Au", "Au", "Au", "Au", "Au", "Au", "Au", "Au", "Au", "Au", "Au", "Au", "Au", "Au", "Au", "Au", "Au", "Au", "Au", "Au", "Au"], "positions_angstrom": [[2.951, 2.21, 5.558], [4.528, 7.767, 5.558], [0.329, 13.324, 5.558], [0.097, 2.614, 5.78], [1.674, 8.171, 5.78], [3.251, 13.728, 5.78], [4.093, 4.924, 5.756], [-0.106, 10.481, 5.756], [1.471, 16.038, 5.756], [1.325, 1.003, 5.5], [2.902, 6.56, 5.5], [4.48, 12.117, 5.5], [1.266, 5.348, 5.914], [2.843, 10.905, 5.914], [4.42, 16.462, 5.914], [4.2, 3.179, 6.795], [0.001, 8.736, 6.795], [1.578, 14.293, 6.795], [1.386, 1.049, 7.736], [2.963, 6.606, 7.736], [4.54, 12.163, 7.736], [1.295, 5.35, 7.95], [2.872, 10.907, 7.95], [4.45, 16.464, 7.95], [4.272, 1.461, 7.94], [0.072, 7.018, 7.94], [1.65, 12.575, 7.94], [2.548, 3.717, 7.915], [4.126, 9.274, 7.915], [-0.073, 14.831, 7.915], [5.421, 4.132, 8.15], [1.222, 9.689, 8.15], [2.799, 15.246, 8.15], [2.622, 1.981, 9.091], [4.199, 7.538, 9.091], [0.0, 13.095, 9.091], [1.483, 5.338, 10.04], [3.023, 10.908, 10.027], [4.591, 16.46, 10.031], [2.746, 0.36, 10.374], [4.359, 5.916, 10.393], [0.131, 11.48, 10.38], [0.91, 2.484, 10.163], [2.5, 8.047, 10.179], [4.038, 13.602, 10.165], [5.548, 4.192, 10.26], [1.328, 9.756, 10.238], [2.879, 15.309, 10.229], [3.787, 3.093, 10.383], [-0.403, 8.636, 10.373], [1.132, 14.198, 10.378], [0.883, 0.905, 11.402], [2.52, 6.446, 11.435], [4.048, 12.012, 11.414], [-0.091, 4.121, 12.335], [1.429, 9.704, 12.3], [2.93, 15.225, 12.284], [3.029, 4.85, 12.686], [4.523, 10.381, 12.586], [0.29, 15.989, 12.655], [4.889, 1.3, 12.467], [0.764, 6.918, 12.417], [2.264, 12.447, 12.394], [3.946, 3.074, 12.402], [-0.291, 8.638, 12.42], [1.196, 14.202, 12.414], [2.21, 2.047, 12.678], [3.822, 7.553, 12.701], [-0.465, 13.137, 12.721], [4.831, 5.855, 12.477], [0.528, 11.415, 12.525], [3.138, 0.304, 12.462], [4.978, 3.811, 15.217], [7.827, 3.778, 15.016], [6.489, 6.176, 15.094], [5.08, 8.565, 15.288], [9.325, 6.19, 15.214], [7.971, 8.556, 14.645], [6.611, 10.924, 15.268], [5.333, 13.354, 15.389], [9.454, 10.978, 14.995], [8.248, 13.39, 15.077], [6.906, 15.741, 15.344], [6.435, 1.42, 14.825], [9.851, 15.69, 14.611], [9.364, 1.417, 15.281], [5.004, 2.212, 17.711], [7.85, 2.201, 17.653], [6.486, 4.59, 17.689], [5.084, 6.956, 17.716], [9.347, 4.577, 17.705], [7.967, 6.974, 17.698], [6.604, 9.337, 17.678], [5.192, 11.709, 17.754], [9.45, 9.344, 17.672], [8.111, 11.733, 17.66], [6.736, 14.116, 17.784], [5.316, 16.502, 17.631], [9.602, 14.129, 17.718], [8.249, 16.509, 17.76], [4.942, 0.591, 20.244], [7.83, 0.591, 20.244], [6.443, 2.972, 20.244], [5.056, 5.354, 20.244], [9.331, 2.972, 20.244], [7.944, 5.354, 20.244], [6.557, 7.735, 20.244], [5.17, 10.117, 20.244], [9.446, 7.735, 20.244], [8.059, 10.117, 20.244], [6.672, 12.498, 20.244], [5.285, 14.88, 20.244], [9.56, 12.498, 20.244], [8.173, 14.88, 20.244], [5.018, 3.766, 22.612], [7.906, 3.766, 22.612], [6.519, 6.148, 22.612], [5.132, 8.529, 22.612], [9.408, 6.148, 22.612], [8.021, 8.529, 22.612], [6.634, 10.911, 22.612], [5.247, 13.292, 22.612], [9.522, 10.911, 22.612], [8.135, 13.292, 22.612], [6.748, 15.674, 22.612], [6.405, 1.385, 22.612], [9.636, 15.674, 22.612], [9.293, 1.385, 22.612]]}, "structure_relaxed_by_DFT": {"cell_angstrom": [[5.776, 0.0, 0.0], [-1.044, 16.671, 0.0], [0.0, 0.0, 28.112]], "elements": ["Ti", "Ti", "Ti", "Ti", "Ti", "Ti", "Ti", "Ti", "Ti", "N", "N", "N", "Ti", "Ti", "Ti", "N", "N", "N", "Ti", "Ti", "Ti", "N", "N", "N", "Ti", "Ti", "Ti", "Ti", "Ti", "Ti", "Ti", "Ti", "Ti", "N", "N", "N", "Ti", "Ti", "Ti", "Ti", "Ti", "Ti", "Ti", "Ti", "Ti", "N", "N", "N", "Ti", "Ti", "Ti", "N", "N", "N", "Ti", "Ti", "Ti", "Ti", "Ti", "Ti", "Ti", "Ti", "Ti", "N", "N", "N", "Ti", "Ti", "Ti", "N", "N", "N", "Au", "Au", "Au", "Au", "Au", "Au", "Au", "Au", "Au", "Au", "Au", "Au", "Au", "Au", "Au", "Au", "Au", "Au", "Au", "Au", "Au", "Au", "Au", "Au", "Au", "Au", "Au", "Au", "Au", "Au", "Au", "Au", "Au", "Au", "Au", "Au", "Au", "Au", "Au", "Au", "Au", "Au", "Au", "Au", "Au", "Au", "Au", "Au", "Au", "Au", "Au", "Au", "Au", "Au", "Au", "Au"], "positions_angstrom": [[2.951, 2.21, 5.558], [4.528, 7.767, 5.558], [0.329, 13.324, 5.558], [0.097, 2.614, 5.78], [1.674, 8.171, 5.78], [3.251, 13.728, 5.78], [4.093, 4.924, 5.756], [-0.106, 10.481, 5.756], [1.471, 16.038, 5.756], [1.325, 1.003, 5.5], [2.902, 6.56, 5.5], [4.48, 12.117, 5.5], [1.266, 5.348, 5.914], [2.843, 10.905, 5.914], [4.42, 16.462, 5.914], [4.2, 3.179, 6.795], [0.001, 8.736, 6.795], [1.578, 14.293, 6.795], [1.386, 1.049, 7.736], [2.963, 6.606, 7.736], [4.54, 12.163, 7.736], [1.295, 5.35, 7.95], [2.872, 10.907, 7.95], [4.45, 16.464, 7.95], [4.272, 1.461, 7.94], [0.072, 7.018, 7.94], [1.65, 12.575, 7.94], [2.548, 3.717, 7.915], [4.126, 9.274, 7.915], [-0.073, 14.831, 7.915], [5.421, 4.132, 8.15], [1.222, 9.689, 8.15], [2.799, 15.246, 8.15], [2.622, 1.981, 9.091], [4.199, 7.538, 9.091], [0.0, 13.095, 9.091], [1.463, 5.356, 10.034], [3.004, 10.92, 10.028], [4.578, 16.478, 10.035], [2.72, 0.322, 10.338], [4.329, 5.871, 10.339], [0.1, 11.442, 10.346], [0.938, 2.484, 10.178], [2.521, 8.047, 10.184], [4.059, 13.599, 10.178], [5.55, 4.176, 10.25], [1.325, 9.747, 10.227], [2.884, 15.296, 10.224], [3.814, 3.046, 10.361], [-0.377, 8.593, 10.341], [1.161, 14.159, 10.354], [0.901, 0.891, 11.42], [2.526, 6.434, 11.438], [4.056, 11.998, 11.425], [-0.104, 4.1, 12.314], [1.411, 9.671, 12.278], [2.931, 15.201, 12.27], [3.031, 4.803, 12.665], [4.516, 10.332, 12.569], [0.302, 15.948, 12.658], [4.925, 1.256, 12.507], [0.785, 6.882, 12.435], [2.277, 12.401, 12.434], [3.966, 3.027, 12.393], [-0.285, 8.59, 12.403], [1.206, 14.158, 12.398], [2.239, 1.992, 12.701], [3.845, 7.496, 12.7], [-0.451, 13.094, 12.747], [4.824, 5.819, 12.454], [0.516, 11.378, 12.522], [3.142, 0.271, 12.446], [4.981, 3.776, 15.199], [7.812, 3.754, 14.925], [6.511, 6.172, 15.067], [5.117, 8.568, 15.22], [9.357, 6.158, 15.164], [8.023, 8.554, 14.607], [6.668, 10.923, 15.227], [5.411, 13.339, 15.38], [9.503, 10.991, 14.952], [8.306, 13.392, 14.995], [6.946, 15.718, 15.335], [6.444, 1.378, 14.827], [9.884, 15.653, 14.604], [9.382, 1.39, 15.267], [5.0, 2.215, 17.669], [7.836, 2.201, 17.577], [6.487, 4.592, 17.614], [5.074, 6.953, 17.634], [9.333, 4.574, 17.632], [7.963, 6.976, 17.608], [6.598, 9.336, 17.619], [5.182, 11.701, 17.692], [9.439, 9.343, 17.573], [8.109, 11.742, 17.594], [6.731, 14.118, 17.748], [5.299, 16.502, 17.542], [9.593, 14.135, 17.625], [8.24, 16.516, 17.714], [4.939, 0.6, 20.095], [7.827, 0.6, 20.095], [6.44, 2.981, 20.095], [5.053, 5.363, 20.095], [9.328, 2.981, 20.095], [7.941, 5.363, 20.095], [6.554, 7.744, 20.095], [5.167, 10.126, 20.095], [9.442, 7.744, 20.095], [8.055, 10.126, 20.095], [6.668, 12.507, 20.095], [5.281, 14.889, 20.095], [9.557, 12.507, 20.095], [8.17, 14.889, 20.095], [5.015, 3.775, 22.462], [7.903, 3.775, 22.462], [6.516, 6.156, 22.462], [5.129, 8.538, 22.462], [9.404, 6.156, 22.462], [8.017, 8.538, 22.462], [6.63, 10.919, 22.462], [5.243, 13.301, 22.462], [9.518, 10.919, 22.462], [8.132, 13.301, 22.462], [6.745, 15.682, 22.462], [6.402, 1.393, 22.462], [9.633, 15.682, 22.462], [9.29, 1.393, 22.462]]}, "work_of_adhesion_is_capped": "The calculated work to part is larger than the metal's own work of cohesion, so the work of adhesion is the latter. The work to part is the interface's, and a margin of under about 0.1 J/m² doesn't settle which would break first.", "notes_on_the_results": {"warnings": ["By PET-MAD's energies of known phases, these two would react, by 0.17 eV an atom. This is their contact before any new phase has grown."]}, "run_times": ["search of a film's placings with PET-MAD (128 atoms): 62 s on 16 vCPUs (Intel Xeon).", "r²SCAN+rVV10 relaxation of a slab, 5 runs (56 to 128 atoms): 75 to 558 s each on 16 vCPUs (AMD EPYC, Intel Xeon)."]}